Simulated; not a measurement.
{"formula": "Gd3Y13O24", "space_group": "C2", "property": "band gap and magnetic moments under pressure", "method": {"name": "r²SCAN, from cells of slightly less and more volume with the shape and atoms relaxed, at 0 K", "program": "dft", "known_error": "In our tests of r²SCAN on nine mostly stiff crystals without moments, the gap's dE/d ln V was on average 1.0 eV from the measured one and its dE/dP 7 meV per GPa, though a soft crystal's error per GPa can be many times that, and those tests say nothing of a magnet's slopes."}, "notes": ["The remaining notes are on the crystal's structure and ground state.", "The gap in r²SCAN is typically 20 to 30% too narrow, by our tests.", "r²SCAN can choose the wrong magnetic order, or give one to a crystal that really has none."], "caution": "Some of these results are doubtful; see the notes after them.", "structure": {"cell": {"a": 15.044, "b": 10.648, "c": 10.641, "beta": 134.94}, "sites": [["Gd", "2a", 0, 0, 0], ["Gd", "4c", 0.2178, 0.5314, 0.968], ["Y", "2a", 0, 0.4981, 0], ["Y", "2b", 0, 0.064, 0.5], ["Y", "2b", 0, 0.5648, 0.5], ["Y", "4c", 0.0017, 0.2825, 0.253], ["Y", "4c", 0.0014, 0.7808, 0.251], ["Y", "4c", 0.2179, 0.0319, 0.4684], ["Y", "4c", 0.2495, 0.7822, 0.7164], ["Y", "4c", 0.2497, 0.281, 0.7818], ["O", "4c", 0.0979, 0.411, 0.7054], ["O", "4c", 0.0978, 0.6519, 0.99], ["O", "4c", 0.0983, 0.9116, 0.4887], ["O", "4c", 0.1, 0.1533, 0.2111], ["O", "4c", 0.1281, 0.1422, 0.7789], ["O", "4c", 0.1291, 0.9189, 0.9773], ["O", "4c", 0.1302, 0.423, 0.2818], ["O", "4c", 0.13, 0.6408, 0.4784], ["O", "4c", 0.1387, 0.3776, 0.0193], ["O", "4c", 0.1389, 0.6848, 0.7581], ["O", "4c", 0.1411, 0.1825, 0.5215], ["O", "4c", 0.1432, 0.8797, 0.2647]], "relaxed_in": "r²SCAN", "starting_structure": "a calculated one from the Materials Project"}, "values": {"gap_slope_with_pressure_meV_per_GPa": null, "gap_slope_with_log_volume_eV": null, "least_direct_gap_slope_with_log_volume_eV": -2.87, "log_moment_slope_with_log_volume": 0.02, "hydrostatic_bulk_modulus_GPa": 147}, "ground_state": {"method": "r²SCAN", "program": "dft", "energy_above_hull_meV_per_atom": 1, "band_gap_eV": 4.4, "magnetic_order": "ferrimagnetic", "kind_of_order_is_decided_in_this_method": false}, "notes_on_the_results": {"notes": ["With 2% less and more volume (steps of 0.02 in ln V), and the shape and atoms relaxed, in the same magnetic order, the pressure changes by +3.08 and −2.82 GPa, which is a bulk modulus of 147 GPa. Each 1% of volume changes a by 0.34%, b by 0.33% and c by 0.34%, and the angles too.", "The r²SCAN gap changes by +44 meV when squeezed and by −54 meV when stretched. Those make no single slope, as the top of the valence bands moves to another k-point when squeezed. The squeezed side alone gives a dE/d ln V of −2.22 eV and the stretched side −2.71, and neither counts as a result.", "The least direct gap changes by +56 meV when squeezed and by −59 meV when stretched, so its dE/d ln V is −2.87 eV and its dE/dP is 19.5 meV per GPa.", "The integral of the spin density's size, which is 0.53 μB per atom, changes by −0.04% when squeezed and by +0.04% when stretched, so d ln m/d ln V is 0.02. The net moment doesn't change.", "The remaining notes are on the crystal's structure and ground state.", "The magnetic order is undecided, since the lowest states are too close to rank with confidence."]}, "run_times": {"this_property": ["r²SCAN relaxation in a fixed cell, 7 runs (40 atoms, 4×4×4 k-mesh, spin-polarised): from 2.9 min (3 steps) to 6.4 min (4 steps) on 16 vCPUs (AMD EPYC), summing to 28 min.", "r²SCAN single point with band energies, 3 runs (40 atoms, 4×4×4 k-mesh, bands at 15 k-points, spin-polarised): 82 s to 2.7 min each on 16 vCPUs (AMD EPYC), summing to 5.4 min.", "Together these used 9.0 vCPU-hours."]}}